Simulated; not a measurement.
{"formula": "ScCo4Sn4Ge2", "space_group": "I-42m", "property": "orbital make-up of the electronic states", "method": {"name": "r²SCAN, with Löwdin's projections of the states", "program": "our DFT code", "known_error": "In our tests on 61 crystals, our DFT code and VASP agreed within 0.05 eV on a centre and 1 point on a share nine times in ten, but another choice of orbitals often changes a share by 10 to 60% of itself, and typically moves a centre by 0.1 eV, or by 0.3 for an early metal's d and 0.7 for a metal's p."}, "notes": ["Our DFT code projects the states on free atoms' orbitals, made orthogonal by Löwdin's method, and our own script averages over energy, so counts and shares are approximate.", "A shell's centre is the mean energy of the middle 80% of its filled states, over all its element's atoms, and its marks are the means around their 10% and 90% points. Its count includes its share of the bonds, so a formally empty shell has one too.", "Energies are from the Fermi level, and states are counted down to −12 eV, or −17 for Sc 3d, Sn 5s, Sn 5p, Ge 4s and Ge 4p. A shell may have gaps between its marks, so its centre is a mean and needn't be a level. Weight in a distant band can pull a mark far out, and the centre too.", "Densities of states are of both spins, and are converged to about 5%, except beside narrow peaks and in dips. Those at the Fermi level are averaged over about 0.1 eV, so beside a steep edge they take in its tail.", "The rest of the states lies in shells that aren't named, such as most elements' outer s, or in no orbital, as between the atoms. Most metals' empty p shells aren't projected on, so their neighbours' counts and shares take in part of that weight.", "The d shell of Sc is wide enough to take in part of the neighbours' states, so its weight in the filled states and at the Fermi level can be too high.", "These states are calculated without spin–orbit coupling, which would split Sn 5p.", "The remaining notes are on the crystal's structure and ground state.", "r²SCAN puts the magnetic metals Cr, Fe and Co too low in energy beside many of their compounds, so one that has been made can seem unstable, most of all where that element is among its competing phases. r²SCAN puts grey tin, the reference for Sn, about 0.1 eV per atom too far below white tin, the metal (against the real difference in Mehl et al., arXiv:2010.07168). So a metal's formation energy can be about 0.1 eV too high for each Sn atom, as our fit to measured intermetallics also finds, with a wide scatter. That changes its energy above the hull only where elemental Sn is a competing phase."], "caution": "The crystal's structure or ground state is in some doubt; see the notes after the results.", "structure": {"cell": {"a": 6.277, "c": 9.439}, "sites": [["Sc", "2a", 0, 0, 0], ["Co", "8i", 0.1846, 0.1846, 0.4338], ["Sn", "8i", 0.1723, 0.1723, 0.7094], ["Ge", "4c", 0, 0.5, 0]], "relaxed_in": "r²SCAN", "starting_structure": "a calculated one from the Open Quantum Materials Database"}, "values": {"filled_shells": {"Sc 3d": {"electrons_per_atom": 1.8, "centre_eV": -2.4, "lower_mark_eV": -6.7, "upper_mark_eV": -0.6}, "Co 3d": {"electrons_per_atom": 8.1, "centre_eV": -2.0, "lower_mark_eV": -3.8, "upper_mark_eV": -0.9}, "Sn 5s": {"electrons_per_atom": 1.4, "centre_eV": -7.93, "lower_mark_eV": -11.0, "upper_mark_eV": -3.5}, "Sn 5p": {"electrons_per_atom": 2.7, "centre_eV": -4.03, "lower_mark_eV": -8.9, "upper_mark_eV": -1.3}, "Ge 4s": {"electrons_per_atom": 1.5, "centre_eV": -9.32, "lower_mark_eV": -11.5, "upper_mark_eV": -4.8}, "Ge 4p": {"electrons_per_atom": 2.9, "centre_eV": -4.11, "lower_mark_eV": -8.0, "upper_mark_eV": -1.6}}, "states_at_the_fermi_level_per_eV_per_atom": 0.44, "mean_states_per_eV_per_atom_in_ranges_from_the_fermi_level": {"−1.5 to 0 eV": 0.83, "−0.3 to 0 eV": 0.45, "0 to 0.3 eV": 0.47, "0 to 1.5 eV": 0.6}, "shares_at_the_fermi_level_percent": {"Co 3d": 57, "Sn 5p": 16, "Sc 3d": 11, "Ge 4p": 9, "Sn 5s": 2, "Ge 4s": 1, "the rest": 4}, "states_at_the_fermi_level_per_eV_per_atom_of_its_element": {"Sc 3d": 0.56, "Co 3d": 0.68, "Sn 5s": 0.026, "Sn 5p": 0.19, "Ge 4s": 0.03, "Ge 4p": 0.21}}, "ground_state": {"method": "r²SCAN", "program": "our DFT code", "energy_above_hull_meV_per_atom": 84, "magnetic_order": "ferromagnetic"}, "notes_on_the_results": {"notes": ["Within 1.5 eV of the Fermi level the density of states, per eV and atom and averaged over about 0.1 eV, is highest (2.09) at −1.40 eV. It stays above half of that from −2.63 to −1.02 eV, which reaches beyond those 1.5 eV. Within 1.5 eV of the Fermi level it is lowest (0.23) at −0.60 eV.", "The remaining notes are on the crystal's structure and ground state.", "DFT often gives a metal weak moments that the real one lacks, so this one's may not be real."]}, "run_times": {"this_property": ["Our DFT code, r²SCAN single point with density of states (11 atoms, 8×8×8 k-mesh, 14×14×14 k-mesh for the density of states, spin-polarised): 2.0 min on 16 vCPUs (AMD EPYC)."]}}